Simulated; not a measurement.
{"formula": "Fe3RhPd4", "space_group": "Pmma", "property": "magnetic ground state among collinear orders", "method": {"name": "r²SCAN", "program": "dft", "known_error": "On metals of V to Ni other than oxides and halides in our tests, it told rightly whether a magnet has a net moment or is an antiferromagnet in 82 of 96, made strong magnets' net moments 14% too large on average, and gave moments to 13 of 22 that have no magnetic order. Its competing phases and elements may have used any of our builds. Put on one zero, their energies agreed within 0.13 meV per atom in nine of ten, but about one magnetic run in fifty ended in another state."}, "notes": ["The moments are spins alone, and a site's is that within a sphere whose radius is about 0.4 of its atom's shortest bond.", "A label such as Fe1 counts that element's sites, in the structure's order.", "Moments that are too large can reverse the polarisation's sign, as they do in iron.", "r²SCAN puts the magnetic metals Cr, Fe and Co too low in energy beside many of their compounds, so one that has been made can seem unstable, most of all where that element is among its competing phases.", "In our tests r²SCAN made most magnetic metals' net moments too large, a few by over half. A weak moment can be several times too large, and even a large one may not be real."], "caution": "Some of these results are doubtful; see the notes after them.", "structure": {"cell": {"a": 8.806, "b": 5.384, "c": 4.696}, "sites": [["Fe", "2a", 0, 0, 0], ["Fe", "2e", 0.25, 0, 0.328], ["Fe", "2f", 0.25, 0.5, 0.3192], ["Rh", "2b", 0, 0.5, 0], ["Pd", "4h", 0, 0.2481, 0.5], ["Pd", "4k", 0.25, 0.2495, 0.8353]], "relaxed_in": "r²SCAN", "starting_structure": "a calculated one from the Alexandria database"}, "values": {"magnetic_order": "ferromagnetic", "kind_of_order_is_decided_in_this_method": true, "net_moment_μB_per_formula_unit": 11.77, "magnetisation_T": 1.23, "site_moments_μB": {"Fe1": 3.28, "Fe2": 3.31, "Fe3": 3.36, "Rh": 0.87, "Pd1": 0.35, "Pd2": 0.38}, "spin_polarisation_at_fermi_level_percent": -45, "list_of_orders": [{"order": "parallel spins", "energy_meV_per_magnetic_atom": 0}, {"order": "spins opposed in none of the Fe1–Fe2 pairs at 2.69 Å, none of the Fe2–Fe3 pairs at 2.69 Å, all of the Fe1–Fe2 pairs at 3.85 Å and all of the Fe3–Fe3 pairs at 4.72 Å", "energy_meV_per_magnetic_atom": 85}, {"order": "spins opposed in none of the Fe1–Fe2 pairs at 2.69 Å, half of the Fe2–Fe3 pairs at 2.69 Å, none of the Fe1–Fe2 pairs at 3.85 Å and none of the Fe3–Fe3 pairs at 4.72 Å", "energy_meV_per_magnetic_atom": 117}, {"order": "spins opposed in all of the Fe1–Fe2 pairs at 2.69 Å, none of the Fe2–Fe3 pairs at 2.69 Å, none of the Fe1–Fe2 pairs at 3.85 Å and all of the Fe3–Fe3 pairs at 4.72 Å", "energy_meV_per_magnetic_atom": 170}]}, "ground_state": {"method": "r²SCAN", "program": "dft", "energy_above_hull_meV_per_atom": 84}, "notes_on_the_results": {"notes": ["By their coarse meshes of k-points, the list's energies can be several meV off.", "The polarisation is averaged over about 0.1 eV, and is negative since it favours the minority spin.", "This is the lowest state found from 26 collinear starts. The list's distances and energies, per Fe, are from rougher runs with fewer k-points, on the structure relaxed from parallel spins. With the two compared states relaxed and with the full k-points, the best other state lies 86 meV per Fe higher. The list leaves out further states, from +124 up.", "The ground state leaves out spin–orbit coupling, which is strong on Rh, and can change or remove the moments, and with them the order and any gap."]}}